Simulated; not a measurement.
{"formula": "BaAg2Sn2", "space_group": "I4/mmm", "property": "vacancy", "of": {"defect": "Sn vacancy", "charge": 0}, "method": {"name": "r²SCAN supercell, relaxed in a fixed cell", "program": "dft", "known_error": "In 25 pure metals the vacancy's energy was 0.3 eV from the measured one on average and up to 1.1 eV off; no alloy or metallic compound was checked, and of magnetic compounds only two oxides, whose O vacancies were 0.3 and 0.9 eV too high."}, "notes": ["It is in a supercell of 50 atoms that repeats every 10.8 Å.", "In the compound the chemical potential of Sn is at most its element's, and wherever it is lower, the vacancy costs less by as much.", "The values leave out spin–orbit coupling."], "caution": "The crystal's structure or ground state is in some doubt; see the notes after the results.", "structure": {"cell": {"a": 4.85, "c": 11.504}, "sites": [["Ba", "2a", 0, 0, 0], ["Ag", "4d", 0, 0.5, 0.25], ["Sn", "4e", 0, 0, 0.3746]], "relaxed_in": "r²SCAN", "starting_structure": "a measured one from the Crystallography Open Database"}, "values": {"formation_energy_with_its_atom_put_in_its_element_eV": 1.59, "the_same_with_no_atom_moved_eV": 1.74, "element_as": "grey Sn (space group Fd-3m)", "change_of_net_moment_muB": 0.0}, "ground_state": {"method": "r²SCAN", "program": "dft", "energy_above_hull_meV_per_atom": 0, "magnetic_order": "none"}, "notes_on_the_results": {"notes": ["Relaxing moves the nearest atoms: 4 Ag by 0.23 Å inwards; 1 Sn by 0.19 Å inwards. The distances that shorten by 0.4 Å or more, to under 3.6 Å, are 4 Ag–Ag from 3.43 to 3.02 Å.", "A learned potential (PET-OMat) gave DFT its first guess, and found no other low minimum by pushing the atoms around this vacancy. From the undistorted crystal, DFT reached the same energy.", "The remaining notes are on the crystal's structure and ground state.", "Learned potentials relaxed some other structures of this formula and put them higher, and DFT didn't calculate them, so one may still be lower."]}, "run_times": {"this_property": ["The learned potential PET-OMat, relaxations of a supercell with a vacancy (49 atoms, 1 defect position): 44 s on 16 vCPUs (AMD EPYC).", "r²SCAN relaxation in a fixed cell, 3 runs (12 k-points): from 53 s (50 atoms, 4 steps) to 91 s (49 atoms, 8 steps) on 16 vCPUs (AMD EPYC), summing to 3.5 min.", "r²SCAN single point, 8 runs: from 27 s (5 atoms, 1,200 k-points) to 6.4 min (50 atoms, 120 k-points) on 16 vCPUs (AMD EPYC), summing to 18 min.", "r²SCAN single point (5 atoms, 120 k-points): 12 s on 4 vCPUs (AMD EPYC).", "Together these used 5.8 vCPU-hours.", "Its runs, timed or not, include those on the perfect crystal, but not any shared ones behind its element's energy."]}}